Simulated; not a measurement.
{"formula": "La5Ru3Al2", "space_group": "I2_13", "property": "dilute substitutional solute", "of": {"solute": "Hf"}, "method": {"name": "r²SCAN supercell, relaxed in a fixed cell and corrected for its strain", "program": "dft", "known_error": "In pure non-magnetic metals, plain r²SCAN missed 22 measured heats of solution by 0.13 eV on average and up to 0.5, 32 changes of volume by 0.6 Å³ and up to 3.8, with transition metals' the worst, and 18 bindings with a vacancy by 0.07 eV and up to 0.2, and all three heats at saturation were 0.3 to 0.7 eV too high; no compound was checked."}, "notes": ["One atom of Hf took the place of one of La or Al or Ru in a supercell of 60 atoms that repeats every 10.0 Å, and the atoms were relaxed in the fixed cell. Each of four unlike sites was calculated.", "An element's sites are numbered in the order in which the structure lists them."], "values": {"replaces": "La", "site": ["La", "8a", 0.1049, 0.1049, 0.1049], "heat_of_solution_from_its_element_eV": 0.04, "chemical_potential_of_the_replaced_atom_for_that_heat_from_its_element_eV": -0.31, "heat_of_solution_at_saturation_eV": 1.11, "change_of_volume_Å3_per_solute_atom": -8.0}, "structure": {"cell": {"a": 9.952}, "sites": [["La", "8a", 0.1049, 0.1049, 0.1049], ["La", "12b", 0.4405, 0, 0.25], ["Ru", "12b", 0.8655, 0, 0.25], ["Al", "8a", 0.2924, 0.2924, 0.2924]], "relaxed_in": "r²SCAN", "starting_structure": "a calculated one from the Materials Project"}, "ground_state": {"method": "r²SCAN", "program": "dft", "energy_above_hull_meV_per_atom": 0, "magnetic_order": "none"}, "notes_on_the_results": {"notes": ["Its heat of solution on La1 is 0.04 eV, counted from hcp Hf (space group P6_3/mmc). That is for the growth of the host that favours the solute most, with a chemical potential, counted from the element at 0 K, of −0.31 eV for La, in equilibrium with solid La₂Ru from OQMD and solid RuAl from the Materials Project. The heat would be 0.29 eV on Al, 0.37 eV on La2 and 1.90 eV on Ru, in the growth that favours each. So those differences needn't be site preferences. The Hf prefers the site of La1 to that of Al by 0.25 eV where the host is grown poorest in La or Al, and the site of La1 to that of Al by 0.27 eV where it is poorest in Ru. At saturation the heat on La1 is 1.11 eV, with chemical potentials, counted from the elements at 0 K, of −0.85 eV for Hf and −0.09 eV for La, in equilibrium with solid LaAl from the Materials Project, solid La₄Ru from Alexandria and solid Hf₅Ru₆Al from Alexandria. That heat depends on how stable solid La₄Ru and solid Hf₅Ru₆Al really are, for which only a predicted structure was used. The higher the heat at saturation, the less dissolves.", "With the Hf on La1, relaxing moves the nearest atoms: 3 Ru by 0.21 Å inwards on average; 1 Al by 0.25 Å inwards; 3 La by 0.10 Å inwards on average. The Hf ends 0.18 Å off the site, and as nearest neighbours has 3 Ru at 2.70 Å, 1 Al at 3.16 Å and 3 La at 3.50 Å. By the cell's stress and the host's bulk modulus, each atom of Hf would shrink the crystal by 8.0 Å³, or 33% of a mean atom's volume. This state has no moments, and no run started with one on the solute.", "On Al the Hf would change the volume by +9.5 Å³, and has 3 Ru at 2.64 Å. On La2 it would change the volume by −12.9 Å³, and has 4 Ru at 2.68 to 3.13 Å and 2 Al at 3.14 Å. On Ru it would change the volume by +14.0 Å³, and has 2 Al at 2.78 Å and 4 La at 2.90 to 3.18 Å.", "No site between the atoms was calculated. Each cell was relaxed again after the Hf had been pushed 0.3 Å off its place, so that no symmetry could hold it. That gained no more than 0.02 eV. A lower form may still have been missed. Zero-point motion and the entropy of vibrations are left out."]}, "run_times": {"this_property": ["Choice of a supercell: 2 s on 16 vCPUs (AMD EPYC).", "r²SCAN single point, 11 runs: from 2.1 min (20 atoms, 360 k-points) to 12 min (60 atoms, 15 k-points, spin-polarised) on 16 vCPUs, summing to 65 min.", "r²SCAN relaxation in a fixed cell, 12 runs (60 atoms, 15 k-points): from 78 s (5 steps) to 2.5 min (6 steps) on 16 vCPUs (AMD EPYC), summing to 23 min.", "Together these used 24 vCPU-hours.", "Its runs, timed or not, include those on the perfect crystal, but not any shared ones behind its elements' energies and its competing phases."]}}